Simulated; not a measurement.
{"material": "amorphous SiO₂/largely crystalline HfO₂ with an oxide layer of 50% In and 50% Nb", "family": "dipole layers between amorphous silica and largely crystalline hafnia", "design": {"dopant": "Nb", "codopant": "In", "share": 50}, "added_cations_1e14_per_cm2": {"In": 3.63, "Nb": 3.63}, "method": "Learned potentials made this structure. NEP89 quenched the two films, and PET-MAD relaxed them, and then, with every mass set to 25 u, melted the middle of the stack at 5000 K, held it at 3200 K for 4.5 ps, cooled it to 1400 K in 9 ps and then to 100 K, and relaxed it. r²SCAN at 500 eV (PAW, Γ point, dipole correction) then relaxed it for up to 12 steps, towards 0.12 eV/Å. Atoms tagged 0 stayed where the potentials put them, and those tagged 2 moved as one body. The undoped stacks' and crystalline oxides' values were calculated beforehand in the DFT code, with the same PAW files. A threshold shift is the vacuum step of a blank, which is the same stack with a layer of HfO₂, less this stack's.", "check_against_measurements": "This method missed its check: for six elements, differences between mean shifts were 0.32 V off, where 0.25 was allowed and predicting no change gives 0.44. That supports a large change's direction, and not its size. The other quantities are unchecked. No measured shift was compared for In. No measured shift was compared for Nb.", "limits": "There is no silicon channel, gate metal or fixed charge, and the layer was put at the interface by hand. The potentials have no explicit long-range electrostatics. PET-MAD's energies favour large dipoles more than r²SCAN's do, so it probably exaggerates differences between layers. The slab's free faces can set its gap. The melt's height is fixed by an assumed volume for each oxide, which the added thickness mostly repeats.", "note": "This is one small glass. Its step scatters from glass to glass by 0.6 to 1.2 V, depending on the layer, so only the mean of many is a prediction. A state's shares are as the DFT code divides it among the atoms, and another division would give other shares.", "zero_of_the_shifts": "The blank only adds HfO₂ to HfO₂, which should shift nothing, yet its vacuum step lies 0.26 ± 0.05 V from that of the stack with no layer, for an unknown cause. So the zero of these shifts is unsure by about that much, and those from the blank were mostly more negative than the measured ones. This layer's mean shift is negative from the blank and positive from the stack with no layer, so the calculation doesn't show which way it moves a threshold.", "threshold_shift_of_all_cells_V": {"mean": -0.036, "standard_error": 0.068, "cells": 126, "mean_from_the_stack_with_no_layer": 0.229}, "r2SCAN": {"vacuum_step_hafnia_less_silica_eV": -1.413, "slab_gap_eV": 3.315, "highest_filled_state_shares": {"O": 0.95, "Si": 0.0, "Hf": 0.05, "In": 0.0, "Nb": 0.0}, "lowest_empty_state_shares": {"O": 0.48, "Si": 0.02, "Hf": 0.06, "In": 0.31, "Nb": 0.12}, "threshold_shift_V": 0.323, "largest_force_left_eV_per_angstrom": 0.111, "dopants": {"In": {"effective_coordination_number": 5.43, "oxygen_bond_angstrom": 2.18, "share_of_its_oxygens_on_Si": 0.35, "share_of_its_oxygens_on_Hf": 0.7}, "Nb": {"effective_coordination_number": 4.22, "oxygen_bond_angstrom": 1.888, "share_of_its_oxygens_on_Si": 0.0, "share_of_its_oxygens_on_Hf": 0.76}}, "Si_O_Si_bridges": 43, "oxygens_on_one_Si": 10, "O_O_bonds": 0}, "structure_from_the_learned_potentials": {"cell_angstrom": [10.5, 10.5, 30.0], "elements": "O O O Si O O Si Si O O O O O O Si O O Si Si O O O Si O O Si Si Si Si O O O Si Si O O O O O O O O O Si O Si O O O O O O Si Si Si O Si O Si O Si O O Si O Si Si O O O O O O O Hf Hf O O O Hf O O O Hf O Hf Hf O O O O Hf O Hf O O Hf O Hf O Hf O O Hf O Hf O O O O O O Hf O O O O Hf Hf Hf O O O O O Hf O Hf O O O Hf Hf Hf O O Hf O Hf O O O O O O O O O O In O Nb O Nb O O O O O In In O O Nb O Nb O In", "tags": "010101000100110001111001111100000010100001110011001100111000000011110011212111122111122221111111211112222122122221112211222111121211211221221121111111111111111111111111", "positions_angstrom": [[1.491, 1.993, 9.078], [2.152, 4.295, 10.385], [9.067, 2.102, 5.572], [6.664, 9.031, 11.123], [9.126, 8.83, 7.73], [2.048, 6.198, 12.259], [10.117, 4.784, 8.454], [3.852, 3.66, 6.741], [1.049, 8.034, 7.796], [5.424, 8.324, 10.313], [8.272, 7.332, 5.729], [5.706, 0.946, 8.299], [7.237, 2.14, 10.055], [0.333, 10.1, 9.357], [5.2, 6.271, 7.356], [8.322, 10.027, 5.534], [3.523, 3.583, 8.301], [0.601, 1.001, 10.136], [1.959, 4.651, 11.941], [0.482, 4.153, 12.4], [8.073, 8.316, 11.593], [2.605, 4.09, 5.829], [10.39, 8.672, 8.732], [1.376, 0.81, 11.53], [9.32, 6.175, 12.043], [8.27, 2.088, 11.305], [6.345, 1.891, 16.911], [9.682, 4.684, 11.589], [1.323, 4.971, 6.203], [8.034, 4.657, 5.926], [4.728, 7.453, 6.35], [4.507, 6.543, 8.803], [7.152, 0.854, 9.05], [3.943, 8.838, 6.646], [2.731, 7.903, 10.432], [4.949, 4.838, 6.651], [9.983, 4.682, 10.022], [9.481, 3.463, 7.75], [6.614, 1.457, 5.853], [8.233, 0.871, 7.831], [0.058, 4.29, 5.464], [7.242, 10.11, 10.058], [3.064, 3.776, 12.768], [4.052, 7.95, 9.485], [1.112, 4.947, 7.831], [1.286, 8.006, 6.184], [9.649, 1.609, 10.591], [3.785, 2.355, 10.634], [4.82, 10.1, 6.219], [6.773, 6.34, 7.617], [8.521, 3.61, 11.925], [9.946, 7.629, 9.872], [9.26, 3.594, 6.133], [5.319, 1.043, 6.709], [2.718, 3.01, 9.557], [3.036, 8.538, 12.933], [3.913, 2.429, 12.248], [9.29, 6.03, 7.814], [9.034, 8.709, 6.105], [0.013, 8.662, 5.456], [8.076, 6.075, 6.733], [2.578, 8.879, 5.795], [1.52, 6.485, 5.706], [8.101, 0.973, 6.208], [4.71, 6.127, 13.466], [2.058, 7.788, 11.924], [9.56, 7.665, 11.436], [0.466, 8.274, 12.069], [3.565, 8.89, 8.225], [4.25, 2.17, 6.313], [5.93, 9.456, 12.516], [7.672, 1.385, 12.643], [6.986, 5.396, 23.838], [5.922, 7.848, 17.506], [4.273, 5.633, 23.938], [3.829, 5.248, 20.309], [5.976, 0.429, 17.467], [2.306, 6.719, 20.843], [7.566, 3.899, 20.759], [4.39, 1.73, 23.977], [8.297, 0.282, 23.98], [9.877, 6.497, 18.839], [2.261, 3.964, 20.548], [3.036, 6.186, 16.857], [10.224, 3.915, 15.792], [7.055, 7.324, 23.151], [1.491, 3.589, 22.369], [5.352, 7.346, 24.371], [0.071, 3.514, 23.957], [6.332, 0.892, 20.306], [4.995, 2.7, 17.413], [4.712, 9.354, 16.932], [2.888, 1.2, 20.066], [1.361, 0.81, 13.549], [8.456, 1.318, 21.699], [1.516, 2.197, 17.532], [9.648, 9.104, 23.773], [4.206, 5.404, 18.337], [6.133, 4.563, 18.109], [6.821, 1.941, 15.352], [10.131, 5.768, 16.994], [8.114, 8.082, 24.544], [8.4, 6.206, 22.007], [9.264, 5.133, 23.532], [5.781, 1.98, 22.544], [3.048, 8.528, 19.967], [2.804, 2.14, 22.896], [4.984, 5.42, 22.123], [9.819, 0.79, 19.194], [2.419, 5.046, 23.375], [3.068, 0.022, 24.137], [8.573, 9.037, 22.062], [6.475, 3.902, 22.39], [3.099, 4.564, 15.478], [3.314, 9.457, 21.821], [0.065, 5.142, 21.865], [10.347, 6.793, 24.017], [4.263, 8.96, 23.607], [4.769, 8.152, 13.894], [4.726, 1.431, 19.321], [4.721, 3.681, 24.452], [5.581, 0.041, 24.098], [8.108, 3.32, 23.436], [2.847, 10.166, 16.908], [6.969, 6.026, 19.435], [9.014, 5.336, 20.207], [2.078, 2.179, 14.818], [9.475, 1.825, 23.314], [7.383, 2.708, 17.908], [0.296, 0.376, 23.925], [6.571, 7.492, 14.712], [4.82, 4.479, 14.349], [6.917, 0.14, 22.472], [6.319, 7.966, 19.369], [9.829, 3.583, 19.544], [2.967, 7.374, 23.833], [1.777, 0.244, 22.404], [5.62, 5.143, 16.149], [1.383, 6.851, 22.626], [5.888, 8.794, 22.204], [0.536, 1.835, 21.719], [5.053, 3.558, 19.908], [0.925, 8.82, 22.74], [2.691, 7.836, 18.076], [7.351, 4.548, 14.256], [8.18, 8.843, 19.376], [1.502, 4.929, 17.461], [3.62, 1.035, 12.981], [10.128, 1.576, 13.892], [1.086, 2.323, 19.536], [0.009, 9.226, 17.385], [1.516, 3.34, 16.134], [4.607, 9.617, 19.107], [1.58, 8.924, 16.337], [5.148, 9.899, 15.011], [5.307, 2.885, 13.018], [1.188, 7.017, 16.149], [4.628, 7.23, 20.208], [1.019, 9.255, 20.139], [8.578, 2.801, 14.271], [8.189, 2.069, 19.8], [3.695, 7.84, 15.678], [9.197, 6.668, 15.437], [7.457, 6.051, 15.408], [1.182, 9.678, 14.715], [9.933, 9.451, 19.165], [7.978, 5.251, 17.166], [5.85, 0.807, 13.643]]}, "structure_after_r2SCAN": {"cell_angstrom": [10.5, 10.5, 30.0], "elements": "O O O Si O O Si Si O O O O O O Si O O Si Si O O O Si O O Si Si Si Si O O O Si Si O O O O O O O O O Si O Si O O O O O O Si Si Si O Si O Si O Si O O Si O Si Si O O O O O O O Hf Hf O O O Hf O O O Hf O Hf Hf O O O O Hf O Hf O O Hf O Hf O Hf O O Hf O Hf O O O O O O Hf O O O O Hf Hf Hf O O O O O Hf O Hf O O O Hf Hf Hf O O Hf O Hf O O O O O O O O O O In O Nb O Nb O O O O O In In O O Nb O Nb O In", "tags": "010101000100110001111001111100000010100001110011001100111000000011110011212111122111122221111111211112222122122221112211222111121211211221221121111111111111111111111111", "positions_angstrom": [[1.491, 1.993, 9.078], [2.183, 4.293, 10.374], [9.067, 2.102, 5.572], [6.721, 9.004, 11.063], [9.126, 8.83, 7.73], [2.111, 6.189, 12.27], [10.117, 4.784, 8.454], [3.852, 3.66, 6.741], [1.049, 8.034, 7.796], [5.455, 8.315, 10.281], [8.272, 7.332, 5.729], [5.706, 0.946, 8.299], [7.256, 2.119, 10.074], [0.341, 10.094, 9.344], [5.2, 6.271, 7.356], [8.322, 10.027, 5.534], [3.523, 3.583, 8.301], [0.636, 0.985, 10.117], [2.035, 4.645, 11.932], [0.555, 4.142, 12.393], [8.122, 8.293, 11.559], [2.605, 4.09, 5.829], [10.39, 8.672, 8.732], [1.443, 0.776, 11.483], [9.389, 6.164, 12.053], [8.334, 2.079, 11.289], [6.522, 1.939, 16.818], [9.751, 4.678, 11.588], [1.323, 4.971, 6.203], [8.034, 4.657, 5.926], [4.728, 7.453, 6.35], [4.507, 6.543, 8.803], [7.152, 0.854, 9.05], [3.943, 8.838, 6.646], [2.755, 7.889, 10.425], [4.949, 4.838, 6.651], [10.022, 4.685, 10.02], [9.481, 3.463, 7.75], [6.614, 1.457, 5.853], [8.233, 0.871, 7.831], [0.058, 4.29, 5.464], [7.293, 10.075, 9.999], [3.173, 3.781, 12.719], [4.065, 7.951, 9.478], [1.112, 4.947, 7.831], [1.286, 8.006, 6.184], [9.698, 1.614, 10.558], [3.816, 2.337, 10.592], [4.82, 10.1, 6.219], [6.773, 6.34, 7.617], [8.596, 3.596, 11.906], [9.988, 7.616, 9.871], [9.26, 3.594, 6.133], [5.319, 1.043, 6.709], [2.726, 3.0, 9.551], [3.124, 8.535, 12.904], [4.01, 2.432, 12.196], [9.29, 6.03, 7.814], [9.034, 8.709, 6.105], [0.013, 8.662, 5.456], [8.076, 6.075, 6.733], [2.578, 8.879, 5.795], [1.52, 6.485, 5.706], [8.101, 0.973, 6.208], [4.864, 6.131, 13.344], [2.116, 7.777, 11.926], [9.616, 7.652, 11.437], [0.524, 8.263, 12.066], [3.565, 8.89, 8.225], [4.25, 2.17, 6.313], [6.003, 9.478, 12.44], [7.801, 1.344, 12.625], [7.314, 5.419, 23.722], [6.211, 7.879, 17.389], [4.602, 5.656, 23.822], [4.14, 5.258, 20.216], [6.081, 0.499, 17.377], [2.589, 6.729, 20.72], [7.875, 3.918, 20.637], [4.719, 1.753, 23.861], [8.626, 0.304, 23.864], [10.113, 6.498, 18.704], [2.564, 3.99, 20.43], [3.279, 6.164, 16.763], [10.448, 3.899, 15.711], [7.384, 7.346, 23.035], [1.82, 3.612, 22.253], [5.681, 7.369, 24.255], [0.4, 3.536, 23.841], [6.629, 0.887, 20.191], [5.212, 2.806, 17.3], [4.899, 9.331, 16.866], [3.176, 1.205, 19.969], [1.496, 0.765, 13.493], [8.778, 1.349, 21.578], [1.802, 2.193, 17.44], [9.977, 9.126, 23.657], [4.468, 5.434, 18.245], [6.397, 4.615, 17.978], [6.984, 1.965, 15.26], [10.357, 5.762, 16.866], [8.443, 8.104, 24.428], [8.729, 6.229, 21.891], [9.592, 5.156, 23.416], [6.11, 2.003, 22.428], [3.319, 8.533, 19.866], [3.133, 2.162, 22.78], [5.313, 5.443, 22.007], [10.104, 0.811, 19.088], [2.748, 5.068, 23.259], [3.397, 0.045, 24.021], [8.902, 9.06, 21.946], [6.804, 3.924, 22.274], [3.328, 4.546, 15.386], [3.632, 9.474, 21.699], [0.381, 5.148, 21.742], [10.676, 6.816, 23.901], [4.592, 8.983, 23.491], [4.914, 8.149, 13.8], [5.016, 1.463, 19.232], [5.05, 3.703, 24.336], [5.91, 0.064, 23.982], [8.437, 3.343, 23.32], [3.041, 10.168, 16.788], [7.229, 6.045, 19.322], [9.328, 5.339, 20.109], [2.212, 2.163, 14.715], [9.804, 1.848, 23.198], [7.602, 2.713, 17.8], [0.625, 0.398, 23.809], [6.763, 7.508, 14.537], [5.037, 4.502, 14.243], [7.246, 0.163, 22.356], [6.582, 7.982, 19.265], [10.124, 3.598, 19.41], [3.296, 7.396, 23.717], [2.106, 0.266, 22.288], [5.81, 5.242, 16.032], [1.712, 6.874, 22.51], [6.217, 8.817, 22.088], [0.858, 1.86, 21.601], [5.348, 3.571, 19.826], [1.254, 8.842, 22.624], [3.004, 7.865, 17.944], [7.515, 4.553, 14.18], [8.426, 8.874, 19.271], [1.736, 4.937, 17.369], [3.735, 1.034, 12.93], [10.265, 1.534, 13.828], [1.384, 2.351, 19.438], [0.232, 9.202, 17.332], [1.756, 3.34, 16.051], [4.877, 9.609, 19.012], [1.782, 8.908, 16.264], [5.33, 9.888, 14.942], [5.433, 2.881, 12.912], [1.428, 6.998, 16.062], [4.899, 7.247, 20.108], [1.301, 9.254, 20.023], [8.766, 2.801, 14.255], [8.47, 2.089, 19.674], [3.911, 7.827, 15.578], [9.403, 6.687, 15.322], [7.655, 6.097, 15.278], [1.296, 9.648, 14.662], [10.18, 9.476, 19.108], [8.197, 5.254, 17.03], [5.979, 0.813, 13.59]]}, "run_times": ["melt and quench of 2 cells with the learned potential PET-MAD, 64 runs (168 atoms): 4,223 to 6,777 s each on 4 vCPUs (AMD EPYC).", "r²SCAN relaxation, 127 runs (168 atoms): 143 to 1,041 s each on 16 vCPUs (AMD EPYC, Intel Xeon).", "HSE06 single point, 4 runs (168 atoms): 606 to 761 s each on 16 vCPUs (AMD EPYC, Intel Xeon)."]}